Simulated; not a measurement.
{"formula": "Ti4Cr2In5", "space_group": "P2/m", "property": "altermagnetism and spin splitting", "method": {"name": "r²SCAN", "program": "dft", "known_error": "Its classing of a given order agreed with a second analysis for all 137 antiferromagnets in our tests, so it is as sure as the calculated order and structure."}, "notes": ["These values belong to the calculated collinear order, which may well not be the real one, and another order would have others.", "The remaining notes are on the crystal's structure and ground state.", "r²SCAN puts the magnetic metals Cr, Fe and Co too low in energy beside many of their compounds, so one that has been made can seem unstable, most of all where that element is among its competing phases.", "r²SCAN can give a metal moments that are too large, or that the real one lacks, and can choose the wrong order."], "structure": {"cell": {"a": 7.527, "b": 3.051, "c": 9.125, "beta": 94.19}, "sites": [["Ti", "2m", 0.2921, 0, 0.5706], ["Ti", "2m", 0.3004, 0, 0.1476], ["Cr", "2n", 0.4196, 0.5, 0.3646], ["In", "1b", 0, 0.5, 0], ["In", "2n", 0.0418, 0.5, 0.3367], ["In", "2n", 0.3551, 0.5, 0.8638]], "relaxed_in": "r²SCAN", "starting_structure": "a calculated one from the Alexandria database"}, "values": {"is_altermagnet": false, "largest_spin_moment_within_a_sphere_μB": 2.58}, "ground_state": {"method": "r²SCAN", "program": "dft", "energy_above_hull_meV_per_atom": 111, "magnetic_order": "antiferromagnetic"}, "notes_on_the_results": {"notes": ["In the calculated order, spins are parallel out to 6.66 Å, and opposed in all of the Cr–Cr pairs at 6.85 Å and in none at 6.95 Å. The real crystal's pattern can be another.", "It isn't an altermagnet, since a translation takes one spin's atoms to the other's, which makes the two spins' bands the same at every k-point. None of the orders that were searched is one."]}}